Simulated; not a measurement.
{"material": "amorphous La₀.₉Ca₀.₁O₁.₄₅ on Si", "family": "amorphous insulators on silicon, germanium and other cubic channels", "design": {"channel": "Si", "host": "La", "guest": "Ca", "share": 0.1, "nitrogen": 0}, "what": "one periodic stack of amorphous La₀.₉Ca₀.₁O₁.₄₅ and Si(001), with two interfaces", "formula": "Ca4La36O74Si88", "method": "A stack is periodic, with two abrupt interfaces on Si(001), and has no native oxide, interlayer, hydrogen or fixed charge. The insulator has just enough extra anions to take the electrons of the faces' cut bonds. The insulator was melted and quenched between the faces by the learned potential PET-MAD, with every mass set to 25 u, under restraints that keep the channel whole, its back bonds free of anions, the anions apart and the film unpolarised. Then r²SCAN relaxed it for up to about eight steps at one k-point, with the channel's inner planes held, and lined up the two sides by the potentials at their atoms. The insulator's edges are medians over 6 cells of the glass alone, which PET-MAD quenched and r²SCAN relaxed. They are from PBE0 with 1/ε∞ of exact exchange, in one snapshot of PET-MAD's zero-point and 300 K vibrations. The channel's edges are HSE06's at r²SCAN's lattice, with the valence edge raised as spin–orbit coupling raises r²SCAN's. The code is our DFT code, but for the channel's lattice and spin–orbit shift and the glass's ε∞, which are VASP's.", "check_against_measurements": {"summary": "This method failed its check, against internal photoemission from one group on 12 channels and photoemission from seven groups on silicon. Between channels, a change in the insulator's conduction edge over the channel's valence edge was 0.68 eV off (root mean square), where 0.5 was allowed and predicting no change gives 0.70. A change of insulator was 0.69 eV off for electrons, against 0.64, and 0.87 for holes, against 0.92. Without silica, both were about twice as far off as predicting no change. Against internal photoemission, the conduction edges of insulators other than silica lay 0.5 eV too low on silicon, on average, and 0.5 eV too high on germanium. Barriers for holes were 0.7 eV too high on average, and Al₂O₃'s and HfO₂'s on silicon 0.9 to 2.3 eV too high. Nine of the alloy channels weren't compared, SiGe among them. The channel's gap, which the barrier for electrons subtracts, is unchecked, as are the density, the permittivity and the bonds.", "properties": {}}, "caveats": ["The potential feels no long-range field, and it sets where the ions near the interface end up, and so the interface's dipole. Melting eight pairs again in r²SCAN moved their mean barriers by up to 0.7 eV, and the standard errors leave that out.", "A stack has a gap if r²SCAN gives it over 0.3 eV at its one k-point. The others are averaged in, and the mean is unsound if they are the majority.", "By our own rule, a cell is partly crystallised if its cations' strongest Bragg peak is over half a perfect crystal's. Glassy ones have 0.15 to 0.4 of it, and some lie between.", "The hybrid's gaps of these glasses can miss those of real films by about 2 eV either way. Silica's is 9.9 eV against a measured 8.9 (Afanas'ev and Stesmans, 2000)."], "against_photoemission": "This very pair wasn't compared. In the check's AlLaO₃ on Si, the insulator's conduction edge over the channel's valence edge is within 0.1 eV of one group's measured value, and the barrier for holes is 0.36 eV above what follows from that group's gap of the insulator. In the check's LaLuO₃ on Si, the insulator's conduction edge over the channel's valence edge is 0.12 eV below one group's measured value, and the barrier for holes is 0.21 eV above what follows from that group's gap of the insulator. In the check's LaScO₃ on Si, the insulator's conduction edge over the channel's valence edge is 0.18 eV below one group's measured value, and the barrier for holes is within 0.1 eV of what follows from that group's gap of the insulator. This design may miss by another amount.", "this_stack": {"electron_barrier_ev": 0.968, "hole_barrier_ev": 2.68, "r2scan_gap_at_one_k_point_ev": 1.249}, "mean_of_all_stacks": {"electron_barrier_ev": 1.437, "hole_barrier_ev": 2.209, "percent_with_a_gap": 100.0}, "partly_crystallised": false, "strongest_bragg_peak_of_the_cations": 0.498, "mean_atom_of_the_channel_faces": {"bonds_to_insulator_anions": 2.062, "bonds_to_insulator_cations": 0.0, "bonds_along_the_face": 0.0, "share_with_under_four_bonds": 0.0}, "largest_force_left_ev_angstrom": 0.11, "quench_ps": 14.1, "structure_from_learned_potential": {"lattice_angstrom": [[10.88, 0.0, 0.0], [0.0, 10.88, 0.0], [0.0, 0.0, 32.157]], "sites_fractional": [["Si", 0.973, 0.984, 0.4269], ["Si", 0.287, 0.2539, 0.4255], ["Si", 0.982, 0.4558, 0.4241], ["Si", 0.2547, 0.77, 0.4217], ["Si", 0.4821, 0.9596, 0.425], ["Si", 0.7499, 0.273, 0.4286], ["Si", 0.4673, 0.4901, 0.4277], ["Si", 0.773, 0.761, 0.4178], ["Si", 0.129, 0.3548, 0.3835], ["Si", 0.3881, 0.1161, 0.3817], ["Si", 0.1197, 0.8856, 0.3811], ["Si", 0.3614, 0.6211, 0.3818], ["Si", 0.6192, 0.3862, 0.3846], ["Si", 0.8599, 0.1247, 0.3854], ["Si", 0.6216, 0.8641, 0.3797], ["Si", 0.8871, 0.6152, 0.3805], ["Si", 0.9949, 0.2408, 0.3403], ["Si", 0.2509, 0.0036, 0.3388], ["Si", 0.0036, 0.7503, 0.3385], ["Si", 0.2418, 0.4932, 0.3394], ["Si", 0.5048, 0.252, 0.3398], ["Si", 0.7449, 0.9988, 0.3395], ["Si", 0.4937, 0.7412, 0.3385], ["Si", 0.7488, 0.5005, 0.3394], ["Si", 0.125, 0.125, 0.296], ["Si", 0.375, 0.375, 0.296], ["Si", 0.125, 0.625, 0.296], ["Si", 0.375, 0.875, 0.296], ["Si", 0.625, 0.125, 0.296], ["Si", 0.875, 0.375, 0.296], ["Si", 0.625, 0.625, 0.296], ["Si", 0.875, 0.875, 0.296], ["Si", 0.0, 0.0, 0.2537], ["Si", 0.25, 0.25, 0.2537], ["Si", 0.0, 0.5, 0.2537], ["Si", 0.25, 0.75, 0.2537], ["Si", 0.5, 0.0, 0.2537], ["Si", 0.75, 0.25, 0.2537], ["Si", 0.5, 0.5, 0.2537], ["Si", 0.75, 0.75, 0.2537], ["Si", 0.125, 0.375, 0.2115], ["Si", 0.375, 0.125, 0.2115], ["Si", 0.125, 0.875, 0.2115], ["Si", 0.375, 0.625, 0.2115], ["Si", 0.625, 0.375, 0.2115], ["Si", 0.875, 0.125, 0.2115], ["Si", 0.625, 0.875, 0.2115], ["Si", 0.875, 0.625, 0.2115], ["Si", 0.0, 0.25, 0.1692], ["Si", 0.25, 0.0, 0.1692], ["Si", 0.0, 0.75, 0.1692], ["Si", 0.25, 0.5, 0.1692], ["Si", 0.5, 0.25, 0.1692], ["Si", 0.75, 0.0, 0.1692], ["Si", 0.5, 0.75, 0.1692], ["Si", 0.75, 0.5, 0.1692], ["Si", 0.125, 0.125, 0.1269], ["Si", 0.375, 0.375, 0.1269], ["Si", 0.125, 0.625, 0.1269], ["Si", 0.375, 0.875, 0.1269], ["Si", 0.625, 0.125, 0.1269], ["Si", 0.875, 0.375, 0.1269], ["Si", 0.625, 0.625, 0.1269], ["Si", 0.875, 0.875, 0.1269], ["Si", 0.0036, 0.997, 0.0833], ["Si", 0.2501, 0.2507, 0.083], ["Si", 0.002, 0.4982, 0.0833], ["Si", 0.2491, 0.7508, 0.0837], ["Si", 0.5053, 0.9972, 0.0852], ["Si", 0.7529, 0.2509, 0.0844], ["Si", 0.4981, 0.4993, 0.0831], ["Si", 0.7531, 0.7517, 0.0832], ["Si", 0.1273, 0.3766, 0.0388], ["Si", 0.3818, 0.1213, 0.0432], ["Si", 0.127, 0.8729, 0.038], ["Si", 0.3768, 0.6315, 0.041], ["Si", 0.6314, 0.3774, 0.041], ["Si", 0.8823, 0.1279, 0.0428], ["Si", 0.6294, 0.8793, 0.0405], ["Si", 0.879, 0.624, 0.0403], ["Si", 0.984, 0.2621, 0.9965], ["Si", 0.2883, 0.9719, 0.0006], ["Si", 0.0221, 0.7216, 0.9958], ["Si", 0.2397, 0.5265, 0.9978], ["Si", 0.5346, 0.2218, 0.0031], ["Si", 0.7462, 0.0201, 0.0], ["Si", 0.5085, 0.7498, 0.9979], ["Si", 0.7219, 0.5355, 0.9985], ["O", 0.8822, 0.3437, 0.9724], ["La", 0.5868, 0.9994, 0.617], ["La", 0.6231, 0.3388, 0.7023], ["O", 0.3888, 0.0038, 0.833], ["La", 0.907, 0.5348, 0.6861], ["O", 0.3863, 0.3637, 0.4404], ["La", 0.0388, 0.2116, 0.7313], ["O", 0.6066, 0.8769, 0.8775], ["O", 0.015, 0.0302, 0.4728], ["O", 0.7252, 0.9376, 0.8004], ["O", 0.3758, 0.9866, 0.6434], ["O", 0.9904, 0.6697, 0.7354], ["O", 0.6808, 0.5384, 0.686], ["Ca", 0.7497, 0.4118, 0.5377], ["La", 0.0935, 0.3154, 0.8498], ["O", 0.0645, 0.7839, 0.5413], ["O", 0.7461, 0.849, 0.5414], ["O", 0.5306, 0.7488, 0.9466], ["La", 0.7431, 0.78, 0.9188], ["O", 0.3661, 0.8659, 0.4389], ["O", 0.8935, 0.1316, 0.7791], ["La", 0.1836, 0.0957, 0.6272], ["O", 0.1828, 0.7364, 0.4644], ["La", 0.0351, 0.9913, 0.9296], ["O", 0.1782, 0.9748, 0.7424], ["O", 0.2572, 0.0326, 0.9549], ["O", 0.8746, 0.8667, 0.4356], ["O", 0.8022, 0.0295, 0.5992], ["O", 0.0795, 0.293, 0.6226], ["La", 0.4776, 0.2013, 0.8412], ["O", 0.0874, 0.7757, 0.8067], ["O", 0.0438, 0.1144, 0.8678], ["La", 0.1742, 0.9932, 0.8193], ["O", 0.6739, 0.6563, 0.7891], ["O", 0.367, 0.7626, 0.5474], ["O", 0.3872, 0.717, 0.8598], ["O", 0.8468, 0.8803, 0.7256], ["La", 0.8624, 0.7717, 0.7876], ["O", 0.1772, 0.0761, 0.5546], ["Ca", 0.9401, 0.4938, 0.9261], ["O", 0.8901, 0.2409, 0.5448], ["O", 0.7409, 0.5279, 0.9476], ["Ca", 0.4867, 0.1778, 0.4937], ["O", 0.3345, 0.5532, 0.6088], ["O", 0.5393, 0.7593, 0.6422], ["O", 0.0419, 0.4991, 0.4671], ["O", 0.1426, 0.4324, 0.7271], ["O", 0.9064, 0.8893, 0.8745], ["O", 0.4337, 0.46, 0.7083], ["La", 0.1876, 0.632, 0.7586], ["O", 0.6338, 0.1354, 0.6705], ["La", 0.371, 0.0174, 0.7149], ["La", 0.8705, 0.2181, 0.6291], ["La", 0.9605, 0.6856, 0.4878], ["O", 0.3011, 0.4732, 0.9554], ["La", 0.3171, 0.761, 0.6275], ["O", 0.1804, 0.8879, 0.8878], ["O", 0.686, 0.2387, 0.4733], ["O", 0.8098, 0.9715, 0.9573], ["O", 0.1221, 0.6129, 0.982], ["O", 0.1228, 0.8825, 0.6304], ["O", 0.6461, 0.1293, 0.9852], ["O", 0.1175, 0.5051, 0.8851], ["La", 0.729, 0.492, 0.8357], ["O", 0.1861, 0.4081, 0.5425], ["O", 0.5598, 0.4174, 0.8675], ["O", 0.8468, 0.6345, 0.8682], ["La", 0.3295, 0.3393, 0.7586], ["La", 0.5938, 0.7296, 0.5134], ["O", 0.268, 0.1841, 0.4701], ["La", 0.0169, 0.4868, 0.5835], ["La", 0.5376, 0.8314, 0.8129], ["La", 0.2229, 0.8952, 0.5162], ["O", 0.9714, 0.7588, 0.9495], ["O", 0.5802, 0.1137, 0.5539], ["La", 0.4002, 0.8794, 0.9075], ["O", 0.4883, 0.559, 0.4714], ["O", 0.2985, 0.2823, 0.8808], ["La", 0.9189, 0.8384, 0.5921], ["O", 0.6196, 0.6392, 0.0063], ["O", 0.8612, 0.6941, 0.6351], ["La", 0.7264, 0.0398, 0.7367], ["O", 0.0868, 0.5569, 0.6461], ["O", 0.28, 0.4876, 0.8082], ["O", 0.5853, 0.5533, 0.5531], ["O", 0.8743, 0.5742, 0.5385], ["La", 0.0926, 0.2322, 0.5152], ["O", 0.8684, 0.3637, 0.4394], ["O", 0.3084, 0.7303, 0.7033], ["La", 0.3556, 0.5177, 0.8777], ["La", 0.0629, 0.7162, 0.8745], ["La", 0.2435, 0.4241, 0.6596], ["La", 0.3549, 0.5406, 0.5394], ["La", 0.697, 0.3049, 0.9266], ["O", 0.4888, 0.2714, 0.9574], ["La", 0.042, 0.8719, 0.698], ["O", 0.5371, 0.9, 0.7384], ["O", 0.5314, 0.236, 0.7664], ["O", 0.6501, 0.1657, 0.8746], ["La", 0.2744, 0.257, 0.9512], ["O", 0.0028, 0.0812, 0.6752], ["O", 0.2703, 0.2086, 0.6946], ["Ca", 0.6813, 0.6001, 0.6162], ["O", 0.8606, 0.3581, 0.875], ["O", 0.1816, 0.2099, 0.7932], ["O", 0.3857, 0.8652, 0.9875], ["O", 0.8158, 0.4192, 0.6105], ["La", 0.5314, 0.6805, 0.7082], ["O", 0.0633, 0.1951, 0.9596], ["O", 0.7342, 0.694, 0.4606], ["La", 0.8268, 0.0709, 0.8462], ["O", 0.8469, 0.3157, 0.7022], ["O", 0.5411, 0.9963, 0.4695], ["La", 0.7674, 0.0665, 0.5242]]}, "structure_after_r2scan": {"lattice_angstrom": [[10.88, 0.0, 0.0], [0.0, 10.88, 0.0], [0.0, 0.0, 32.157]], "sites_fractional": [["Si", 0.975, 0.9909, 0.4251], ["Si", 0.2876, 0.2549, 0.4242], ["Si", 0.9801, 0.4558, 0.4238], ["Si", 0.2551, 0.7707, 0.4206], ["Si", 0.481, 0.963, 0.4251], ["Si", 0.7502, 0.271, 0.4246], ["Si", 0.4688, 0.4908, 0.4271], ["Si", 0.7753, 0.7663, 0.4196], ["Si", 0.1284, 0.3574, 0.3833], ["Si", 0.3886, 0.1181, 0.3809], ["Si", 0.1205, 0.8874, 0.3806], ["Si", 0.3623, 0.6216, 0.3817], ["Si", 0.619, 0.3886, 0.3834], ["Si", 0.8604, 0.1252, 0.3829], ["Si", 0.6223, 0.8656, 0.3807], ["Si", 0.8856, 0.6185, 0.3814], ["Si", 0.996, 0.2424, 0.3395], ["Si", 0.252, 0.0038, 0.3382], ["Si", 0.0035, 0.751, 0.3386], ["Si", 0.2429, 0.4941, 0.3391], ["Si", 0.5054, 0.2533, 0.3391], ["Si", 0.7447, 0.9976, 0.3387], ["Si", 0.4948, 0.7421, 0.3387], ["Si", 0.7501, 0.5021, 0.3391], ["Si", 0.125, 0.125, 0.296], ["Si", 0.375, 0.375, 0.296], ["Si", 0.125, 0.625, 0.296], ["Si", 0.375, 0.875, 0.296], ["Si", 0.625, 0.125, 0.296], ["Si", 0.875, 0.375, 0.296], ["Si", 0.625, 0.625, 0.296], ["Si", 0.875, 0.875, 0.296], ["Si", 0.0, 0.0, 0.2537], ["Si", 0.25, 0.25, 0.2537], ["Si", 0.0, 0.5, 0.2537], ["Si", 0.25, 0.75, 0.2537], ["Si", 0.5, 0.0, 0.2537], ["Si", 0.75, 0.25, 0.2537], ["Si", 0.5, 0.5, 0.2537], ["Si", 0.75, 0.75, 0.2537], ["Si", 0.125, 0.375, 0.2115], ["Si", 0.375, 0.125, 0.2115], ["Si", 0.125, 0.875, 0.2115], ["Si", 0.375, 0.625, 0.2115], ["Si", 0.625, 0.375, 0.2115], ["Si", 0.875, 0.125, 0.2115], ["Si", 0.625, 0.875, 0.2115], ["Si", 0.875, 0.625, 0.2115], ["Si", 0.0, 0.25, 0.1692], ["Si", 0.25, 0.0, 0.1692], ["Si", 0.0, 0.75, 0.1692], ["Si", 0.25, 0.5, 0.1692], ["Si", 0.5, 0.25, 0.1692], ["Si", 0.75, 0.0, 0.1692], ["Si", 0.5, 0.75, 0.1692], ["Si", 0.75, 0.5, 0.1692], ["Si", 0.125, 0.125, 0.1269], ["Si", 0.375, 0.375, 0.1269], ["Si", 0.125, 0.625, 0.1269], ["Si", 0.375, 0.875, 0.1269], ["Si", 0.625, 0.125, 0.1269], ["Si", 0.875, 0.375, 0.1269], ["Si", 0.625, 0.625, 0.1269], ["Si", 0.875, 0.875, 0.1269], ["Si", 0.0014, 0.9989, 0.0836], ["Si", 0.2469, 0.2528, 0.0831], ["Si", 0.0005, 0.5, 0.0837], ["Si", 0.2474, 0.7515, 0.0839], ["Si", 0.5039, 0.9984, 0.0857], ["Si", 0.7509, 0.2522, 0.0848], ["Si", 0.4967, 0.5004, 0.0834], ["Si", 0.7512, 0.7531, 0.0834], ["Si", 0.1219, 0.378, 0.0387], ["Si", 0.3776, 0.1222, 0.0444], ["Si", 0.1236, 0.8752, 0.0387], ["Si", 0.3735, 0.6308, 0.0413], ["Si", 0.6289, 0.378, 0.0415], ["Si", 0.8778, 0.1282, 0.0434], ["Si", 0.6265, 0.8804, 0.041], ["Si", 0.8771, 0.6256, 0.0409], ["Si", 0.9763, 0.2633, 0.9974], ["Si", 0.2847, 0.9738, 0.0016], ["Si", 0.0188, 0.7252, 0.9965], ["Si", 0.2344, 0.5274, 0.9982], ["Si", 0.5279, 0.2232, 0.0045], ["Si", 0.7404, 0.0229, 0.0005], ["Si", 0.5042, 0.7511, 0.9989], ["Si", 0.719, 0.5378, 0.9997], ["O", 0.8739, 0.3406, 0.9717], ["La", 0.585, 0.0122, 0.6134], ["La", 0.6136, 0.3538, 0.7009], ["O", 0.3758, 0.0082, 0.8332], ["La", 0.8988, 0.5428, 0.6852], ["O", 0.3878, 0.3636, 0.4392], ["La", 0.0324, 0.2092, 0.7306], ["O", 0.5935, 0.8766, 0.8788], ["O", 0.0176, 0.0463, 0.4697], ["O", 0.7056, 0.9602, 0.8029], ["O", 0.3657, 0.9981, 0.6382], ["O", 0.9719, 0.6817, 0.7363], ["O", 0.6705, 0.5539, 0.6854], ["Ca", 0.7533, 0.4512, 0.5423], ["La", 0.0881, 0.3224, 0.8468], ["O", 0.0533, 0.8231, 0.5333], ["O", 0.7064, 0.8709, 0.5502], ["O", 0.5258, 0.7482, 0.9478], ["La", 0.7355, 0.7852, 0.9189], ["O", 0.3646, 0.8687, 0.4373], ["O", 0.8809, 0.149, 0.7806], ["La", 0.1705, 0.1043, 0.6236], ["O", 0.1855, 0.7359, 0.4636], ["La", 0.0273, 0.9949, 0.9297], ["O", 0.1424, 0.9769, 0.7422], ["O", 0.2532, 0.0338, 0.9558], ["O", 0.8796, 0.8723, 0.4356], ["O", 0.8103, 0.0481, 0.5959], ["O", 0.0739, 0.3089, 0.626], ["La", 0.4699, 0.204, 0.8401], ["O", 0.0793, 0.7746, 0.8084], ["O", 0.0401, 0.1233, 0.8686], ["La", 0.1613, 0.9956, 0.82], ["O", 0.6653, 0.6734, 0.7903], ["O", 0.3582, 0.777, 0.5462], ["O", 0.3738, 0.7207, 0.8601], ["O", 0.8232, 0.9008, 0.7283], ["La", 0.8498, 0.7913, 0.7897], ["O", 0.1699, 0.0969, 0.5514], ["Ca", 0.9299, 0.4892, 0.9246], ["O", 0.8892, 0.2717, 0.5433], ["O", 0.7363, 0.5323, 0.9489], ["Ca", 0.4876, 0.1865, 0.4912], ["O", 0.3232, 0.5638, 0.608], ["O", 0.531, 0.7768, 0.6432], ["O", 0.035, 0.4909, 0.4689], ["O", 0.1301, 0.4422, 0.7271], ["O", 0.8983, 0.8978, 0.8719], ["O", 0.4189, 0.4742, 0.7083], ["La", 0.1725, 0.6429, 0.7574], ["O", 0.6413, 0.1568, 0.6652], ["La", 0.3365, 0.9977, 0.712], ["La", 0.8578, 0.2315, 0.6309], ["La", 0.9711, 0.6905, 0.4855], ["O", 0.2939, 0.4751, 0.9553], ["La", 0.3075, 0.7753, 0.6239], ["O", 0.1708, 0.8896, 0.8892], ["O", 0.6848, 0.2297, 0.4681], ["O", 0.8022, 0.9755, 0.9572], ["O", 0.1214, 0.6199, 0.9826], ["O", 0.1117, 0.893, 0.6271], ["O", 0.6385, 0.1308, 0.9865], ["O", 0.1082, 0.5041, 0.8856], ["La", 0.7195, 0.4984, 0.8342], ["O", 0.1898, 0.4173, 0.5408], ["O", 0.5523, 0.4251, 0.8681], ["O", 0.839, 0.6373, 0.8685], ["La", 0.3207, 0.3437, 0.7574], ["La", 0.5808, 0.7559, 0.5117], ["O", 0.2683, 0.1847, 0.4688], ["La", 0.0253, 0.4908, 0.5842], ["La", 0.5249, 0.8411, 0.8138], ["La", 0.2179, 0.9226, 0.5111], ["O", 0.9656, 0.7645, 0.9506], ["O", 0.5826, 0.1376, 0.5527], ["La", 0.3906, 0.8787, 0.9089], ["O", 0.4912, 0.5578, 0.4712], ["O", 0.2938, 0.2884, 0.8785], ["La", 0.9079, 0.8425, 0.586], ["O", 0.6171, 0.6415, 0.0081], ["O", 0.856, 0.7364, 0.6428], ["La", 0.7037, 0.0606, 0.7394], ["O", 0.0814, 0.5765, 0.6463], ["O", 0.2625, 0.4917, 0.8071], ["O", 0.5862, 0.5798, 0.5546], ["O", 0.8865, 0.6162, 0.5455], ["La", 0.0885, 0.2536, 0.5093], ["O", 0.8674, 0.3613, 0.4368], ["O", 0.3039, 0.7586, 0.7037], ["La", 0.346, 0.5207, 0.8767], ["La", 0.0548, 0.717, 0.8754], ["La", 0.2358, 0.4352, 0.6608], ["La", 0.359, 0.5513, 0.5391], ["La", 0.6798, 0.3149, 0.9265], ["O", 0.4786, 0.2739, 0.9595], ["La", 0.0008, 0.8741, 0.6913], ["O", 0.5163, 0.9166, 0.7399], ["O", 0.5327, 0.257, 0.7669], ["O", 0.637, 0.1708, 0.8767], ["La", 0.2658, 0.2585, 0.9487], ["O", 0.9871, 0.0919, 0.6725], ["O", 0.2578, 0.2122, 0.6962], ["Ca", 0.6766, 0.6348, 0.6176], ["O", 0.8455, 0.36, 0.8733], ["O", 0.1771, 0.211, 0.7921], ["O", 0.3807, 0.8654, 0.9888], ["O", 0.8179, 0.4471, 0.6123], ["La", 0.5225, 0.698, 0.7083], ["O", 0.059, 0.1942, 0.9618], ["O", 0.7407, 0.7067, 0.4643], ["La", 0.8195, 0.0895, 0.8474], ["O", 0.8347, 0.3297, 0.7022], ["O", 0.5328, 0.9953, 0.4712], ["La", 0.7693, 0.0917, 0.5249]]}, "definitions": "The barrier for holes is the channel's valence edge less the insulator's, and that for electrons is the insulator's conduction edge less the channel's. By our own rule, the glass's valence edge passes over one filled level for every 20 anions, which in oxides usually puts it 0.2 to 0.7 eV under the highest, and with nitrogen can put it further. Its conduction edge passes over up to as many empty levels that are spread over fewer than ten atoms.", "run_times": ["r²SCAN and HSE06 on the channel's crystal in our DFT code (8 atoms): 26 s on 16 vCPUs (Intel Xeon).", "melt, quench and vibrations of the glass with PET-MAD, 6 runs (93 atoms): 1,670 to 1,795 s each on 4 vCPUs (AMD EPYC).", "r²SCAN relaxation of the glass in our DFT code, 6 runs (93 atoms): 299 to 1,258 s each on 16 vCPUs (AMD EPYC, Intel Xeon).", "levels of the glass in our DFT code, once with HSE06 and twice with dielectric-dependent PBE0, 6 runs (93 atoms): 325 to 815 s each on 16 vCPUs (AMD EPYC, Intel Xeon).", "melt and quench of the insulator on the channel with PET-MAD, 10 runs (202 atoms): 505 to 1,480 s each on 16 vCPUs (AMD EPYC, Intel Xeon).", "r²SCAN relaxation of the stack in our DFT code, 10 runs (202 atoms): 169 to 538 s each on 16 vCPUs (AMD EPYC, Intel Xeon)."]}